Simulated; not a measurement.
{"formula": "Sr2Mg2Pt", "space_group": "C2/c", "property": "plasma frequency and Fermi velocity", "method": {"name": "r²SCAN", "program": "The DFT code and BoltzTraP2 26.3.1", "known_error": "In our tests on 28 metals, its plasma frequencies missed the measured ones by 13% in the median and were mostly too high, most of all in the magnets Fe and FeSn, at 1.7 and 2.6 times the measured."}, "notes": ["BoltzTraP2 interpolated the bands from 1430 irreducible k-points. The sums over the Fermi surface are at 300 K, without spin–orbit coupling. The plasma frequency is Drude's, unscreened. All electrons are taken to have one mean free path λ, which isn't calculated. Correlations that make electrons heavier are left out."], "structure": {"cell": {"a": 12.556, "b": 6.756, "c": 7.265, "beta": 106.66}, "sites": [["Sr", "8f", 0.1468, 0.0779, 0.1318], ["Mg", "8f", 0.098, 0.4136, 0.4742], ["Pt", "4e", 0, 0.7169, 0.25]], "relaxed_in": "r²SCAN", "starting_structure": "a calculated one from the Alexandria database"}, "values": {"plasma_frequency_eV": 2.83, "rms_fermi_velocity_1e5_m_per_s": 3.67, "resistivity_times_mean_free_path_1e-16_ohm_m2": 25.0, "lowest_plasma_frequency_eV": 2.34, "highest_plasma_frequency_eV": 3.33, "resistivity_times_mean_free_path_along_best_axis_1e-16_ohm_m2": 19.8, "resistivity_times_mean_free_path_along_worst_axis_1e-16_ohm_m2": 32.4}, "ground_state": {"method": "r²SCAN", "program": "dft", "energy_above_hull_meV_per_atom": 91, "magnetic_order": "none"}, "notes_on_the_results": {"notes": ["The plasma frequency is 3.33 eV at 21° from [10−1], 2.74 along b and 2.34 at 10° from [101], with a root mean square of 2.83. On their own k-mesh, these sums have 0.67 states per eV and atom at the Fermi level.", "The resistivity times λ is 19.8 × 10⁻¹⁶ Ω m² at 24° from [10−1], 25.9 along b and 32.4 at 7° from [101], with a harmonic mean of 25.0."]}, "run_times": {"this_property": ["r²SCAN single point with band energies, 7 runs (10 atoms, 144 k-points): from 11 s (bands at 82 k-points) to 32 s (bands at 1,430 k-points) on 16 vCPUs (AMD EPYC), summing to 1.9 min.", "BoltzTraP2, band interpolation and Boltzmann transport, 4 runs (10 atoms, 5 bands): from 3 s (582 irreducible k-points) to 12 s (1,430 irreducible k-points) on 4 vCPUs, summing to 23 s.", "Together these used 32 vCPU-minutes."]}}